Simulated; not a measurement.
{"what": "Modifying a surface, as before an etch: added N, on bare Ag(100)", "coverage": "1 N atom in the cell, which is 0.8 per nm², or 1/16 for each (1×1) cell of the unreconstructed face", "series": "The coverage changes, through 1, 4, 8, 12, 16 and 24 in the cell.", "method": "Plane-wave PAW DFT in our DFT code, with a smooth cutoff centred on 570 eV, a Γ-centred 3×3 mesh, a dipole correction, and Gaussian smearing of 0.2 eV, extrapolated to zero. Slabs and gases were relaxed in r²SCAN+rVV10. RPBE and rev-vdW-DF2 are single points on the r²SCAN+rVV10 structures and lattice, and of those only rev-vdW-DF2 has dispersion. The cell keeps the untreated lattice, so a modified layer can be strained. Energies have no zero-point, thermal or spin–orbit terms, and none is a barrier. Each slab's energy had a search for lower electronic states, spin-polarised ones included. Each gas is the lowest of a few shapes, in each functional's own lowest spin, which needn't be the measured ground state.", "starting_surface": "Ag₈₀, over 132.9 Å². The slab was cut from the bulk crystal, with 5 atomic layers. The lowest 2 are held at the bulk's places.", "search": "Basin hopping with short anneals, on the learned potentials PET-MAD-XS and PET-MAD-S (1.6), which have no spin, tried 5,257 structures, with the added atoms on the surface, in its bonds and beneath it. The lowest structures with other added elements were also tried here, first on a learned potential. The surface's own atoms could move, but none was added or lost. A structure didn't count if a molecule had come off, if two like added atoms had bonded, if one lay among the held atoms, or if it stood over 6 Å above the starting top. DFT calculated 4 of them and relaxed 2, with PET-MAD-S choosing the optimiser's steps. DFT ranked them without spin, apart from the few that had a search for lower states. The lowest in this cell needn't be the real surface's form, nor one that it can reach.", "known_errors": "This kind's check against measurements passed for structures, and missed for energies and levels. In r²SCAN+rVV10, 25 bond lengths of adatoms on metals, Si and Ge were off by a mean 1.3% (0.03 Å), and the commonest site was right in all 30 layers, though for I on Ni(100) the lowest structure was a rebuilt one, and not the measured overlayer. It overbound H, O, Cl and I on metals by a mean 12% of the bond to the free atom (0.41 eV in 14 cases, against a mark of 8%), and by 28% in the four with a halogen. On those 14, rev-vdW-DF2 erred by 12% and RPBE by 5%. They take the lowest calculated coverage, which can be below the measured one. In r²SCAN+rVV10, eight changes of a work function, ionisation energy or electron affinity were off by a mean 38% (0.51 eV, against a mark of 25%), and 11 of 12 measured signs were right. The largest error was 87% (2.6 eV), for O on diamond, where the search found a rebuilt layer that the real surface needn't have. Against nine measured enthalpies of reactions among main-group gases, the bare electronic energies were off by a mean 2% (0.16 eV) in r²SCAN+rVV10, 8% in RPBE, 5% in rev-vdW-DF2 and 2% in HSE06. Against four of tungsten's fluorides, which also lack spin–orbit coupling, r²SCAN+rVV10 overbound by a mean 7% (0.9 eV). Removal energies haven't been checked against measurements, and aren't etch rates. They can jump by several eV between coverages, with how well the hole heals. Of about 1,600 whose remaining atoms another calculation also reached, a fifth were over 10% lower with the rest in its lowest known form. RPBE's removal energies can be far below the others'. In one test each on Si, TiN and HfO₂, relaxing the slabs in RPBE at its own volume raised them by 1, 5 and 19% (up to 0.65 eV), which closed under a fifth of that difference. A second search, twice as hard and from another seed, ended over 0.05 eV a cell above or below the first in 3 of 78 plain overlayers, and in 33 of 76 rebuilt layers. Those 33 differed by a median 3% of the mean reaction energy (0.04 eV), and four by over 10%. On the same structures and one k-point, VASP differed from our DFT code by a mean 0.7% in both 173 reaction energies (0.01 eV) and 100 removal energies (0.03 eV).", "lowest_structure_in_r²SCAN+rVV10": "The added atoms lie on the surface, and break none of its back bonds.", "reaction_energies_eV (negative is downhill)": [{"reaction": "1/2 N₂(g) → N(surface)", "mean_from_the_starting_surface": {"r²SCAN+rVV10": 2.26, "RPBE": 2.88, "rev-vdW-DF2": 2.36}, "methods_on_its_sign": "they agree"}, {"reaction": "N(g) → N(surface)", "mean_from_the_starting_surface": {"r²SCAN+rVV10": -2.54, "RPBE": -2.18, "rev-vdW-DF2": -2.8}, "methods_on_its_sign": "they agree"}, {"reaction": "NH₃(g) → N(surface) + 3/2 H₂(g)", "mean_from_the_starting_surface": {"r²SCAN+rVV10": 3.25, "RPBE": 3.69, "rev-vdW-DF2": 3.2}, "methods_on_its_sign": "they agree"}], "taking_off_an_atom": {"about": "The energy to take one atom of the surface into the gas, alone or with ligands from within 5 Å. PET-MAD-S ranked up to 12 unlike atoms that have enough within that reach, mostly with only their own and the nearest others, and DFT relaxed what the easiest of those left behind. That had no further search, so each value is an upper bound on its reaction's energy in this cell. A lone atom was taken from a modified site. Bonds and moves are net changes, since a like atom can drop into the hole. Only these products were tried.", "from_this_surface": [{"leaves_as": "Ag(g)", "its_unpaired_electrons_in_r²SCAN+rVV10": 1, "energy_eV": {"r²SCAN+rVV10": 3.88, "RPBE": 2.4, "rev-vdW-DF2": 3.35}, "methods_on_the_sign": "they agree", "bonds_cut": {"Ag–Ag": 8, "Ag–N": 1}, "atoms_tried": 1, "largest_move_of_the_rest_Å": 0.19}], "from_the_starting_surface": [{"leaves_as": "Ag(g)", "its_unpaired_electrons_in_r²SCAN+rVV10": 1, "energy_eV": {"r²SCAN+rVV10": 3.69, "RPBE": 2.36, "rev-vdW-DF2": 3.23}, "methods_on_the_sign": "they agree", "bonds_cut": {"Ag–Ag": 8}, "atoms_tried": 1, "largest_move_of_the_rest_Å": 0.04}]}, "the_modified_layer": {"about": "All in r²SCAN+rVV10, as means over each group. For the surface's own atoms, two numbers are the values before and after the modification. Bonds are judged by distance. A back bond joins two of the starting surface's atoms, other than H and terminal groups, and counts as broken once it's 25% longer or another atom has gone into it. ICOHP (more negative for a stronger covalent bond, and not a bond energy) and the bond order ICOBI come from our DFT code's own, still provisional projection, and compare only between bonds of the same elements. Bader's charges are left out where their basins are in doubt. Löwdin's depend on the projection, and show only trends.", "added_atoms": [{"atoms": "1 N, bonded to 5 Ag", "height_over_those_Å": 0.72, "Bader_charge_e": -1.01, "Löwdin_charge_e": -1.19, "N–Ag": {"length_Å": 2.205, "range_Å": [2.16, 2.37], "ICOHP_eV": -1.87, "ICOBI": 0.3}}], "lowest_and_highest_added_atom_over_the_starting_top_Å": [0.36, 0.36], "mean_distance_to_the_nearest_like_added_atom_Å": {"N": 11.53}, "the_surface's_atoms": [{"atoms": "5 Ag, bonded to 1 N of the added atoms", "rise_Å": 0.04, "Bader_charge_e": [-0.01, 0.17], "change_of_Löwdin_charge_e": 0.23, "back_bonds_an_atom": {"before": 8.8, "kept": 8.8}, "kept_back_bonds": {"to": "Ag", "length_Å": [2.872, 2.915], "ICOHP_eV": [-0.64, -0.54], "ICOBI": [0.099, 0.082]}}], "broken_back_bonds_in_the_cell": 0}, "levels_eV": {"work_function_before_and_after": {"r²SCAN+rVV10": [4.28, 4.42], "RPBE": [4.05, 4.18], "rev-vdW-DF2": [4.53, 4.66]}, "its_change": {"r²SCAN+rVV10": 0.14, "RPBE": 0.13, "rev-vdW-DF2": 0.13}}, "other_structures": {"others_that_r²SCAN+rVV10_relaxed_to_within_0.01_to_0.2_eV_a_cell": 0, "some_with_other_sites_or_bonds (which needn't be the next lowest)": [{"r²SCAN+rVV10_energy_above_this_one_eV_a_cell": 0.53, "added_atoms": "1 N bonded to 5 Ag. Broken bonds of the surface's own: 8. New ones: 8."}]}, "structure": {"about": "Relaxed in r²SCAN+rVV10, in Cartesian Å, and without its 48 deepest atoms.", "cell": [[11.53, 0.0, 0.0], [0.0, 11.53, 0.0], [0.0, 0.0, 28.0]], "added": ["N 8.65 2.88 10.49"], "others": ["Ag 10.16 1.37 10.18", "Ag 7.13 1.37 10.18", "Ag 10.16 4.40 10.18", "Ag 7.13 4.40 10.18", "Ag 1.44 10.09 10.13", "Ag 4.33 7.21 10.13", "Ag 4.32 10.09 10.13", "Ag 1.44 7.21 10.13", "Ag 10.10 10.07 10.12", "Ag 7.20 10.07 10.12", "Ag 1.46 1.43 10.12", "Ag 4.31 1.43 10.12", "Ag 10.10 7.22 10.12", "Ag 1.46 4.34 10.12", "Ag 4.31 4.34 10.12", "Ag 7.20 7.22 10.12", "Ag 2.88 8.65 8.13", "Ag 5.77 0.00 8.13", "Ag 5.77 5.76 8.13", "Ag 11.53 5.76 8.13", "Ag 11.53 0.00 8.13", "Ag 8.65 0.00 8.12", "Ag 5.77 2.88 8.12", "Ag 8.65 5.76 8.12", "Ag 0.00 2.88 8.12", "Ag 8.65 8.65 8.12", "Ag 2.88 2.88 8.12", "Ag 8.65 2.88 8.11", "Ag 2.88 5.77 8.11", "Ag 5.76 8.65 8.11", "Ag 0.01 8.65 8.11", "Ag 2.88 11.52 8.11"]}, "run_times": ["r²SCAN+rVV10 relaxation of the starting surface in our DFT code, with other functionals' single points (80 atoms): 1,541 s on 16 vCPUs (AMD EPYC).", "r²SCAN+rVV10 relaxations of a gas in our DFT code, with other functionals' single points, 5 runs (1 to 4 atoms): 29 to 352 s each on 8 vCPUs (AMD EPYC, Intel Xeon).", "relaxations with the treatment undone, on the learned potential PET-MAD-S (1.6): 24 s on 32 vCPUs (Intel Xeon Platinum 8259CL).", "r²SCAN+rVV10 relaxations of the surfaces that products leave behind, in our DFT code, with other functionals' single points, 2 runs (79 to 80 atoms): 731 to 2,004 s each on 32 vCPUs (AMD EPYC, AMD EPYC 9755).", "basin hopping on the learned potentials PET-MAD-XS and PET-MAD-S (1.6), 2 runs (81 atoms): 624 to 847 s each on 16 vCPUs (AMD EPYC).", "r²SCAN+rVV10 relaxations of a coverage's candidates in our DFT code, with other functionals' single points (81 atoms): 3,356 s on 32 vCPUs (AMD EPYC 9755).", "relaxations with a learned potential, and not DFT (81 atoms): 1 s on one shared H100."]}